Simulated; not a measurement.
{"formula": "CaPdPb", "space_group": "Pnma", "property": "orbital make-up of the electronic states", "method": {"name": "r²SCAN, with Löwdin's projections of the states", "program": "our DFT code", "known_error": "In our tests on 61 crystals, our DFT code and VASP agreed within 0.05 eV on a centre and 1 point on a share nine times in ten, but another choice of orbitals often changes a share by 10 to 60% of itself, and typically moves a centre by 0.1 eV, or by 0.3 for an early metal's d and 0.7 for a metal's p."}, "notes": ["Our DFT code projects the states on free atoms' orbitals, made orthogonal by Löwdin's method, and our own script averages over energy, so counts and shares are approximate.", "A shell's centre is the mean energy of the middle 80% of its filled states, over all its element's atoms, and its marks are the means around their 10% and 90% points. Its count includes its share of the bonds, so a formally empty shell has one too.", "Energies are from the Fermi level, and states are counted down to −12 eV, or −17 for Pb 6s and Pb 6p. A shell may have gaps between its marks, so its centre is a mean and needn't be a level. Weight in a distant band can pull a mark far out, and the centre too.", "Densities of states are of both spins, and are converged to about 5%, except beside narrow peaks and in dips. Those at the Fermi level are averaged over about 0.1 eV, so beside a steep edge they take in its tail.", "The rest of the states lies in shells that aren't named, such as most elements' outer s, or in no orbital, as between the atoms. Most metals' empty p shells aren't projected on, so their neighbours' counts and shares take in part of that weight.", "The empty d shell of Ca is projected on for the shares, and not for the counts.", "The d shell of Ca is wide enough to take in part of the neighbours' states, so its weight at the Fermi level can be too high.", "These states are calculated without spin–orbit coupling, which would split Pb 6p."], "values": {"filled_shells": {"Pd 4d": {"electrons_per_atom": 9.5, "centre_eV": -2.94, "lower_mark_eV": -3.8, "upper_mark_eV": -1.9}, "Pb 6s": {"electrons_per_atom": 1.7, "centre_eV": -8.89, "lower_mark_eV": -9.8, "upper_mark_eV": -4.3}, "Pb 6p": {"electrons_per_atom": 3.2, "centre_eV": -2.35, "lower_mark_eV": -4.2, "upper_mark_eV": -0.4}}, "states_at_the_fermi_level_per_eV_per_atom": 0.43, "mean_states_per_eV_per_atom_in_ranges_from_the_fermi_level": {"−1.5 to 0 eV": 0.51, "−0.3 to 0 eV": 0.46, "0 to 0.3 eV": 0.45, "0 to 1.5 eV": 0.38}, "shares_at_the_fermi_level_percent": {"Pb 6p": 48, "Ca 3d": 23, "Pd 4d": 15, "Pb 6s": 3, "the rest": 11}, "states_at_the_fermi_level_per_eV_per_atom_of_its_element": {"Ca 3d": 0.3, "Pd 4d": 0.19, "Pb 6s": 0.038, "Pb 6p": 0.62}}, "structure": {"cell": {"a": 7.367, "b": 4.729, "c": 8.198}, "sites": [["Ca", "4c", 0.018, 0.25, 0.195], ["Pd", "4c", 0.2858, 0.25, 0.9015], ["Pb", "4c", 0.1774, 0.25, 0.5777]], "relaxed_in": "r²SCAN", "starting_structure": "a calculated one from the Materials Project"}, "ground_state": {"method": "r²SCAN", "program": "our DFT code", "energy_above_hull_meV_per_atom": 0, "magnetic_order": "none"}, "notes_on_the_results": {"notes": ["Within 1.5 eV of the Fermi level the density of states, per eV and atom and averaged over about 0.1 eV, is highest (0.60) at −0.75 eV. Within 1.5 eV of the Fermi level it is lowest (0.27) at +1.30 eV."]}, "run_times": {"this_property": ["Our DFT code, r²SCAN single point with density of states, 2 runs (12 atoms, 200 k-points, 1,008-point k-mesh for the density of states): 34 to 36 s each on 16 vCPUs (AMD EPYC).", "Of these, the runs added for the analysis of the shells (methods run: r²SCAN) used 9.1 vCPU-minutes.", "Of these, the runs added for the analysis of the Fermi level (methods run: r²SCAN) used 9.6 vCPU-minutes.", "A calculation may also rest on runs that weren't added for it."]}}